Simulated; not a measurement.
{"formula": "Y2AuSi", "space_group": "Amm2", "property": "Mössbauer parameters", "of": {"nucleus": "197Au"}, "method": {"name": "r²SCAN", "program": "dft", "known_error": "Those of linear gold(I) were 11 to 38% too small, and those of square-planar gold(III) up to 1.9 mm/s off, most of all where the measured one is near zero."}, "notes": ["Spin–orbit coupling is left out, which can move the gradients at and beside Au. In our tests it moved some heavy elements' by next to nothing, and Bi's in Bi₂Se₃ by over half.", "The line was fitted to shifts from −1.47 to +2.45 mm/s, so one outside that range may be further off."], "structure": {"cell": {"a": 4.219, "b": 4.102, "c": 10.808}, "sites": [["Y", "2a", 0, 0, 0], ["Y", "2b", 0.5, 0, 0.2783], ["Au", "2a", 0, 0, 0.7188], ["Si", "2b", 0.5, 0, 0.5596]], "relaxed_in": "r²SCAN", "starting_structure": "a calculated one from the Open Quantum Materials Database"}, "values": {"sites": {"Au": {"isomer_shift_mm_per_s": null, "quadrupole_splitting_mm_per_s": 1.55, "Vzz_1e21_V_per_m2": 13.3, "asymmetry": 0.78, "Vzz_axis": "along b"}}}, "ground_state": {"method": "r²SCAN", "program": "dft", "energy_above_hull_meV_per_atom": 13, "magnetic_order": "none"}, "notes_on_the_results": {"notes": ["The parameters are for atoms at rest. Velocities are for the γ ray of 77.3 keV. The splitting has the sign of eQVzz, for the ground level's tabulated quadrupole moment Q of +547 mb (Stone, IAEA, INDC(NDS)-0833, 2021).", "At Au the isomer shift comes out as +6.23 mm/s.", "By Löwdin's projections in the DFT code, Au's d orbitals hold 9.52 electrons, and dxy + dx²−y² − (dxz + dyz)/2 − dz² is −0.02, with z along the axis of Vzz. These counts move charge from anions to cations, so they compare only between sites with like neighbours, and to about 0.03 electron. A positive imbalance makes Vzz more positive, but uneven p orbitals, which aren't counted, often outweigh it.", "The isomer shift is against a source in Pt, from the density at the nucleus by a straight line that is fitted to the measured shifts of 12 sites. It misses those by nearly a fifth of their range, so the shift isn't given as a value."]}, "run_times": {"this_property": ["r²SCAN single point with electric field gradients (4 atoms, 11,172 k-points): 6.4 min on 4 vCPUs (Intel Xeon).", "r²SCAN single point with electric field gradients on a coarser k-mesh as a check (4 atoms, 4,200 k-points): 91 s on 4 vCPUs (Intel Xeon).", "r²SCAN single point (4 atoms, 2,304 k-points): 38 s on 4 vCPUs (AMD EPYC).", "Together these used 34 vCPU-minutes."]}}